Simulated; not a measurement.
{"material": "GaN with Zn on 4.17% of the cation sites and O on 4.17% of the anion sites, stress-free", "wanted": "its permittivity, stiffness and piezoelectric constants", "series": ["Wurtzites with 2 Zn on cation sites and 2 O on anion sites, in a cell of 48 formula units, stress-free: the host changes", "GaN with 2 X on cation sites and 2 O on anion sites, in a cell of 48 formula units, stress-free: the element X changes", "GaN with n Zn on cation sites and n O on anion sites, in a cell of 48 formula units, stress-free: the number n changes"], "method": "Plane-wave PAW DFT in our DFT code, at 0 K, in a neutral periodic cell of 48 formula units, Ga46Zn2N46O2, with a smooth cutoff centred at 570 eV (510 in HSE06). Structures were searched with the learned potential PET-MAD, and relaxed on the forces of r²SCAN+rVV10. The cations are in one fixed quasi-random arrangement. Vacancies and guest anions are on the lowest sites that a search of the stress-free phase found. The cell's a and c are relaxed, and it keeps its hexagonal shape. Values in r²SCAN, PBEsol, LDA and HSE06 are each relaxed again in that functional, on its own lattice. Gaps are between the last filled and the first empty level on four k-points that include Γ, after a search for lower electronic states. Optical permittivities and Born charges are by perturbation theory, on k-points that our DFT code refines. The ions' harmonic response, the stiffness and the Berry phases are by finite differences on a shifted 2×2×2 k-mesh, and in HSE06 on those four points.", "definitions": "Permittivities are relative and at fixed strain, stiffnesses are at fixed field, and piezoelectric constants are the proper ones. All are those of one domain, with no part from moving walls, hopping defects or a change of phase. Axis 3 is c, from a cation to the anion that it bonds along c, and the tensors are averaged about it. d33f = e33/C33 and e31f = e31 − e33·C13/C33 are a clamped film's, kt² = e33²/(e33² + ε₀·ε33·C33), and the sound speed is the longitudinal one at open circuit. The effective polar frequency is that at which one vibration with all the Born charges' strength would give the ions' part of the permittivity. The shifts are means along axis 3, for a field or a strain along it, and linearity is tested only there. Coordinations are Hoppe's effective ones.", "known_errors": ["Mean errors of r²SCAN+rVV10 against measurements at room temperature, with marks that were set beforehand: undoped wurtzites' stiffness, 5% on 15 values (mark 10%); undoped wurtzites' piezoelectric constants, 17% on 6 values (mark 20%); undoped wurtzites' static permittivity, 8% on 5 values (mark 15%); d33 in wurtzite alloys other than AlScN, 57% on 4 values (mark 30%), which misses; their gain in d33, 37% on 6 changes with doping (mark 50%); wurtzites' optical permittivity, 12% on 11 values (mark 10%) and 37% on 5 changes with doping (mark 50%), which misses.", "For GaN alone, the sizes were off by these amounts: static permittivity +0 to +1% (2 values); stiffness −2 to +5% (5 values); optical permittivity +1% (1 value).", "Most alloys' measured values are films' or resonators', and laboratories differ by up to about half, so that error may not all be the method's. Strained films, GaN's piezoelectric constants and hosts other than AlN, GaN and ZnO weren't checked against measurements.", "Against denser k-meshes, in three alloys, the semilocal permittivities, stiffnesses and e33 moved by 0.2% at most, and the shears' e by under 2%.", "In 8 polar cells VASP, along our DFT code's patterns of shifts, differed on average by 12.6% in the ions' part of ε33, 1.2% in e33 and 0.3% in C33.", "In 12 nitride alloys, the standard deviation between two or three quasi-random arrangements was 0 to 8% in e33, 1 to 12% in d33f and 0 to 5% in ε33."], "phases": {"wurtzite": {"static_permittivity_33": {"r²SCAN+rVV10": 10.61, "r²SCAN": 10.71, "PBEsol": 11.29, "LDA": 10.79, "HSE06": 10.35}, "static_permittivity_11": {"r²SCAN+rVV10": 9.61, "r²SCAN": 9.69, "PBEsol": 10.21, "LDA": 9.8, "HSE06": 9.33}, "optical_permittivity_33": {"r²SCAN+rVV10": 5.51, "r²SCAN": 5.51, "PBEsol": 6.02, "LDA": 5.8, "HSE06": 5.17}, "optical_permittivity_11": {"r²SCAN+rVV10": 5.35, "r²SCAN": 5.34, "PBEsol": 5.83, "LDA": 5.63, "HSE06": 5.04}, "e33_C_per_m2": {"r²SCAN+rVV10": 0.81, "r²SCAN": 0.75, "PBEsol": 0.76, "LDA": 0.83, "HSE06": 0.79}, "e31_C_per_m2": {"r²SCAN+rVV10": -0.44, "r²SCAN": -0.4, "PBEsol": -0.42, "LDA": -0.46, "HSE06": -0.41}, "e15_C_per_m2": {"r²SCAN+rVV10": -0.31, "r²SCAN": -0.28, "PBEsol": -0.29, "LDA": -0.32, "HSE06": -0.29}, "d33_pm_per_V": {"r²SCAN+rVV10": 2.8, "r²SCAN": 2.6, "PBEsol": 2.8, "LDA": 2.9, "HSE06": 2.7}, "d31_pm_per_V": {"r²SCAN+rVV10": -1.5, "r²SCAN": -1.3, "PBEsol": -1.5, "LDA": -1.5, "HSE06": -1.4}, "d15_pm_per_V": {"r²SCAN+rVV10": -3.4, "r²SCAN": -3.0, "PBEsol": -3.3, "LDA": -3.5, "HSE06": -3.0}, "d33f_pm_per_V": {"r²SCAN+rVV10": 2.06, "r²SCAN": 1.92, "PBEsol": 2.06, "LDA": 2.08, "HSE06": 2.02}, "e31f_C_per_m2": {"r²SCAN+rVV10": -0.64, "r²SCAN": -0.59, "PBEsol": -0.61, "LDA": -0.67, "HSE06": -0.6}, "thickness_coupling_kt2_percent": {"r²SCAN+rVV10": 1.7, "r²SCAN": 1.5, "PBEsol": 1.5, "LDA": 1.8, "HSE06": 1.7}, "C33_GPa": {"r²SCAN+rVV10": 393, "r²SCAN": 388, "PBEsol": 371, "LDA": 398, "HSE06": 390}, "C11_GPa": {"r²SCAN+rVV10": 354, "r²SCAN": 351, "PBEsol": 334, "LDA": 356, "HSE06": 356}, "C12_GPa": {"r²SCAN+rVV10": 135, "r²SCAN": 131, "PBEsol": 127, "LDA": 137, "HSE06": 132}, "C13_GPa": {"r²SCAN+rVV10": 99, "r²SCAN": 95, "PBEsol": 94, "LDA": 101, "HSE06": 97}, "C44_GPa": {"r²SCAN+rVV10": 93, "r²SCAN": 94, "PBEsol": 88, "LDA": 93, "HSE06": 97}, "sound_speed_along_c_km_per_s": {"r²SCAN+rVV10": 8.08, "r²SCAN": 8.04, "PBEsol": 7.87, "LDA": 8.04, "HSE06": 8.07}, "gap_eV": {"r²SCAN+rVV10": 2.21, "r²SCAN": 2.21, "PBEsol": 1.74, "LDA": 1.96, "HSE06": 3.09}, "lattice_constants_A": {"r²SCAN+rVV10": [3.18, 5.177], "r²SCAN": [3.187, 5.188], "PBEsol": [3.185, 5.189], "LDA": [3.155, 5.143], "HSE06": [3.189, 5.181]}, "what_explains_them_in_r²SCAN+rVV10": {"c_over_a": 1.628, "mean_u": 0.3766, "least_and_most_buckling_of_a_column_A": [0.62, 0.66], "volume_per_cation_site_A3": 22.67, "density_g_per_cm3": 6.127, "by_element": {"Ga": {"coordination": 4.0, "bond_A": 1.942, "bader_charge_e": 1.67, "born_charge_11_33_e": [2.64, 2.77], "shift_against_N_pm_per_MV_per_cm": 0.23, "shift_against_N_pm_per_percent_of_strain": 0.84}, "Zn": {"coordination": 3.8, "bond_A": 2.005, "bader_charge_e": 1.13, "born_charge_11_33_e": [1.9, 2.08], "shift_against_N_pm_per_MV_per_cm": 0.24, "shift_against_N_pm_per_percent_of_strain": 1.39}, "N": {"coordination": 4.0, "bond_A": 1.942, "bader_charge_e": -1.66, "born_charge_11_33_e": [-2.61, -2.74]}, "O": {"coordination": 3.8, "bond_A": 1.996, "bader_charge_e": -1.34, "born_charge_11_33_e": [-2.55, -2.77], "shift_against_N_pm_per_MV_per_cm": -0.07, "shift_against_N_pm_per_percent_of_strain": -0.18}}, "vacancies'_and_guest_anions'_sites": [{"what": "O", "bonded_sites": ["Ga", "Ga", "Ga", "Zn"], "nearest_dopant_A": 1.9}, {"what": "O", "bonded_sites": ["Ga", "Ga", "Ga", "Zn"], "nearest_dopant_A": 1.9}], "effective_polar_frequency_11_33_per_cm": [545, 523], "ions'_part_of_the_permittivity_33": {"linear": 5.1, "between fields of ±1 MV/cm": 5.1}, "with_the_ions_clamped": {"e33_C_per_m2": -0.86, "C33_GPa": 458}, "ions'_part_of_e33_C_per_m2": {"linear": 1.67, "between strains of ±0.5%": 1.67}}}}, "changes": {"from": "GaN, stress-free", "the wurtzite phase's static permittivity along c": {"r²SCAN+rVV10": 0.07, "r²SCAN": 0.08, "PBEsol": 0.1, "LDA": 0.09, "HSE06": 0.07, "methods_agree_on_the_sign": "yes"}, "the wurtzite phase's e33, in C/m²": {"r²SCAN+rVV10": 0.02, "r²SCAN": 0.02, "PBEsol": 0.01, "LDA": 0.02, "HSE06": 0.02, "methods_agree_on_the_sign": "too close to tell"}, "the wurtzite phase's d33 with its plane clamped, in pm/V": {"r²SCAN+rVV10": 0.1, "r²SCAN": 0.1, "PBEsol": 0.1, "LDA": 0.1, "HSE06": 0.1, "methods_agree_on_the_sign": "yes"}, "the wurtzite phase's thickness coupling kt², in %": {"r²SCAN+rVV10": 0.1, "r²SCAN": 0.1, "PBEsol": 0.0, "LDA": 0.1, "HSE06": 0.1, "methods_agree_on_the_sign": "too close to tell"}, "the wurtzite phase's C33, in GPa": {"r²SCAN+rVV10": -11, "r²SCAN": -11, "PBEsol": -11, "LDA": -11, "HSE06": -11, "methods_agree_on_the_sign": "yes"}}, "r²SCAN+rVV10_structure_of_the_wurtzite_phase": {"cell_A": [[9.539, 0.0, 0.0], [0.0, 11.015, 0.0], [0.0, 0.0, 10.355]], "fractional_positions": {"Ga": "0.0010 0.0005 0.9997; 0.1667 0.2504 0.9995; 0.0009 0.1670 0.2502; 0.1669 0.4168 0.2498; 0.0020 0.9992 0.4997; 0.1680 0.2505 0.4993; 0.0006 0.1668 0.7492; 0.1670 0.4166 0.7494; 0.9998 0.4991 0.9995; 0.1675 0.7499 0.0000; 0.0050 0.6641 0.2517; 0.1668 0.9162 0.2511; 0.9991 0.4994 0.4999; 0.1661 0.7508 0.5001; 0.0007 0.6663 0.7500; 0.1680 0.9169 0.7503; 0.3332 0.0006 0.9998; 0.4999 0.2504 0.9998; 0.3331 0.1682 0.2510; 0.5015 0.4166 0.2494; 0.4985 0.2509 0.4996; 0.3335 0.1659 0.7501; 0.4998 0.4166 0.7497; 0.3337 0.4999 0.9999; 0.4994 0.7501 0.0012; 0.3340 0.6671 0.2493; 0.4989 0.9161 0.2442; 0.3337 0.5000 0.4991; 0.5014 0.7447 0.5019; 0.3329 0.6667 0.7498; 0.4984 0.9174 0.7512; 0.6663 0.0005 0.9998; 0.8337 0.2497 0.9999; 0.6663 0.1675 0.2494; 0.8319 0.4159 0.2497; 0.6708 0.0018 0.5012; 0.8336 0.2495 0.4997; 0.6661 0.1670 0.7496; 0.8334 0.4162 0.7498; 0.6669 0.4986 0.0007; 0.8337 0.7501 0.9939; 0.8348 0.9215 0.2514; 0.6674 0.5006 0.5004; 0.8329 0.7493 0.5015; 0.6668 0.6665 0.7500; 0.8339 0.9171 0.7501", "Zn": "0.3243 0.0050 0.5036; 0.6586 0.6614 0.2535", "N": "0.0004 0.9999 0.1877; 0.1659 0.2508 0.1875; 0.0002 0.1663 0.4384; 0.1660 0.4182 0.4380; 0.0001 0.9998 0.6884; 0.1669 0.2503 0.6880; 0.0002 0.1666 0.9377; 0.1667 0.4171 0.9379; 0.9987 0.5005 0.1879; 0.1656 0.7496 0.1878; 0.9985 0.6661 0.4377; 0.1618 0.9130 0.4359; 0.9999 0.5000 0.6882; 0.1663 0.7498 0.6886; 0.0001 0.6664 0.9394; 0.1664 0.9163 0.9395; 0.3328 0.0011 0.1897; 0.5001 0.2493 0.1875; 0.3341 0.1725 0.4359; 0.5012 0.4180 0.4382; 0.3339 0.9997 0.6945; 0.5001 0.2501 0.6882; 0.3332 0.1673 0.9391; 0.4997 0.4167 0.9375; 0.3335 0.5000 0.1884; 0.4953 0.7531 0.1872; 0.3337 0.6682 0.4382; 0.3335 0.5003 0.6876; 0.4999 0.7511 0.6888; 0.3335 0.6665 0.9378; 0.5007 0.9168 0.9396; 0.6671 0.9988 0.1893; 0.8342 0.2484 0.1882; 0.6655 0.1656 0.4379; 0.8330 0.4157 0.4384; 0.6662 0.9993 0.6875; 0.8332 0.2494 0.6879; 0.6669 0.1664 0.9381; 0.8339 0.4160 0.9376; 0.6679 0.4945 0.1856; 0.6682 0.6674 0.4445; 0.8325 0.9156 0.4376; 0.6669 0.4998 0.6895; 0.8342 0.7504 0.6904; 0.6670 0.6667 0.9399; 0.8333 0.9170 0.9395", "O": "0.5091 0.9121 0.4350; 0.8428 0.7551 0.1846"}}, "run_times": ["one phase's search with PET-MAD, and its r²SCAN+rVV10 relaxations in our DFT code, 2 runs (96 atoms): 520 to 2,788 s each on 8 vCPUs (Intel Xeon).", "r²SCAN+rVV10 relaxations and responses to fields and strains, for 1 phase, in our DFT code (96 atoms): 3,608 s on 16 vCPUs (AMD EPYC).", "the phases relaxed again in r²SCAN, in our DFT code, with steps from PET-MAD (96 atoms): 116 s on 8 vCPUs (Intel Xeon).", "r²SCAN relaxations and responses to fields and strains, for 1 phase, in our DFT code (96 atoms): 5,863 s on 16 vCPUs (Intel Xeon).", "the phases relaxed again in PBEsol, in our DFT code, with steps from PET-MAD (96 atoms): 57 s on 8 vCPUs (Intel Xeon).", "PBEsol relaxations and responses to fields and strains, for 1 phase, in our DFT code (96 atoms): 4,767 s on 16 vCPUs (Intel Xeon).", "the phases relaxed again in LDA, in our DFT code, with steps from PET-MAD (96 atoms): 62 s on 8 vCPUs (Intel Xeon).", "LDA relaxations and responses to fields and strains, for 1 phase, in our DFT code (96 atoms): 2,121 s on 16 vCPUs (AMD EPYC).", "HSE06 relaxations and responses to fields and strains, for 1 phase, in our DFT code (96 atoms): 12,501 s on 16 vCPUs (Intel Xeon)."]}